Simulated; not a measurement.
{"formula": "Rb2LiGa3F12", "space_group": "R-3m", "property": "Bader charges", "method": {"name": "r²SCAN, with Bader's analysis of the density", "program": "our DFT code", "known_error": "In our tests on over 100 crystals, our DFT code's and VASP's mean charges of an element differed by 0.01 e in the median, and by about 0.3 e at most, in perchlorates, where our DFT code's match a calculation with all the electrons."}, "notes": ["A Bader charge is not an oxidation state: in a salt it's usually smaller, and in an alloy it also counts how the atoms share the space.", "Our own script averages the atoms' charges, and gives any maximum of the density on a bond between two like atoms of a non-metal or metalloid to those atoms.", "The remaining notes are on the crystal's structure and ground state.", "The gap of a halide in r²SCAN is typically 25 to 35% too narrow, by our tests."], "caution": "The crystal's structure or ground state is in some doubt; see the notes after the results.", "structure": {"cell": {"a": 7.212, "c": 17.223}, "sites": [["Rb", "6c", 0, 0, 0.3657], ["Li", "3a", 0, 0, 0], ["Ga", "9d", 0.5, 0, 0.5], ["F", "18h", 0.1292, 0.8708, 0.1877], ["F", "18h", 0.1355, 0.8645, 0.9366]], "relaxed_in": "r²SCAN", "starting_structure": "a calculated one from the Alexandria database"}, "values": {"mean_charges_e": {"Rb": 0.94, "Li": 0.92, "Ga": 2.2, "F": -0.79}, "mean_basin_volumes_Å3": {"Rb": 29.5, "Li": 2.9, "Ga": 6.4, "F": 14.7}}, "ground_state": {"method": "r²SCAN", "program": "our DFT code", "energy_above_hull_meV_per_atom": 8, "magnetic_order": "none"}, "notes_on_the_results": {"notes": ["The remaining notes are on the crystal's structure and ground state.", "The crystal lies 8 meV per atom above another structure of this formula, one built by analogy with a form of Rb₂LiMn₃F₁₂, in space group P-1."]}, "run_times": {"this_property": ["Our DFT code, r²SCAN single point with Bader charges (18 atoms, 175 k-points): 34 s on 4 vCPUs (Intel Xeon)."]}}